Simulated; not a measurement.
{"formula": "Ca2MnPtO6", "space_group": "C2/m", "property": "relaxed structure and formation energy", "method": {"name": "r²SCAN+U (U = 1.7 eV on Mn)", "program": "our DFT code", "known_error": "On oxides and halides with a U in our tests, it missed measured formation enthalpies by 0.03 eV per atom and volumes by 1% on average. Its competing phases and elements may have used one too. Put on one zero, their energies agreed within 0.13 meV per atom in nine of ten, but about one magnetic run in fifty ended in another state."}, "notes": ["A learned potential took the relaxation's first steps, and DFT finished it. No distortion of lower symmetry was looked for, except any that an order of spins or orbitals brings, so the crystal may be unstable against one.", "The values with spin–orbit coupling rest on a further run, with no atom moved and the spins started along c. All the others leave it out. In our tests on six compounds, our DFT code and VASP differed by 0.01 eV per atom on average in the coupling's effect on the formation energy.", "The hull is built from a list of measured and predicted phases of these elements, in the same method. Most of those were relaxed by a learned potential and then loosely by DFT, which in a few left the potential's cell as it was.", "The energies of the metals with a U, and of O₂, F₂ and Cl₂, each have a shift that is fitted to measured formation enthalpies.", "A label such as O1 counts that element's sites, in the structure's order.", "The formation energy is relative to fcc Ca, Mn's fitted energy, fcc Pt and O₂'s fitted energy.", "Our list of phases has no other structure of this formula, so none was compared.", "Its gap is called direct or indirect in the zone of the magnetic cell, which is twice as large as the crystal's primitive cell and folds its bands.", "In our tests on oxides, the gap in r²SCAN with a U missed measured ones by 0.5 eV on average, and was about as often too wide as too narrow.", "r²SCAN+U can choose the wrong magnetic order, or give one to a crystal that really has none."], "caution": "Some of these results are doubtful; see the notes after them.", "values": {"formation_energy_eV_per_atom": -2.149, "energy_above_hull_meV_per_atom": 69, "band_gap_eV": 0.58, "gap_is_direct": false, "least_direct_gap_eV": 0.6, "density_g_per_cm3": 6.4, "volume_Å3_per_atom": 11.05, "magnetic_order": "antiferromagnetic", "kind_of_order_is_decided_in_this_method": false, "net_moment_μB_per_formula_unit": 0.0, "formation_energy_with_spin_orbit_eV_per_atom": -2.162, "band_gap_with_spin_orbit_eV": 0.56, "dimensions_of_bonding": 3, "is_polar": false, "nearest_neighbours_Å": {"Mn–O": 1.91, "Pt–O": 2.01, "Ca–O": 2.27}, "neighbours": {"Ca": "7 O (5 at 2.27 to 2.37 and 2 at 2.74 Å) [4 more O at 3.02 to 3.08 Å]", "Mn": "6 O (4 at 1.91 and 2 at 1.92 Å) [MnO₆ octahedron]", "Pt": "6 O (4 at 2.01 and 2 at 2.02 Å) [PtO₆ octahedron, angles 85 to 95°]", "O1": "1 Mn at 1.92 Å, 1 Pt at 2.02 Å (Mn–O–Pt 148°) and 3 Ca (1 at 2.27 and 2 at 2.74 Å)", "O2": "1 Mn at 1.91 Å, 1 Pt at 2.01 Å (Mn–O–Pt 154°) and 2 Ca at 2.36 and 2.37 Å"}, "shortest_distances_of_other_pairs_Å": {"Ca–Mn": 3.25, "Ca–Pt": 3.28, "Ca–Ca": 3.72, "Mn–Pt": 3.79}, "lowest_mixture_of_other_formulas": [{"formula": "CaPtO3", "space_group": "Cmcm", "share_of_atoms": 0.5, "formation_energy_eV_per_atom": -1.882, "structure_is_from": "the Materials Project"}, {"formula": "Ca2Mn3O8", "space_group": "C2/m", "share_of_atoms": 0.325, "formation_energy_eV_per_atom": -2.432, "structure_is_from": "the Materials Project"}, {"formula": "Ca2MnO4", "space_group": "I4_1/acd", "share_of_atoms": 0.175, "formation_energy_eV_per_atom": -2.784, "structure_is_from": "the Materials Project"}], "energy_above_that_mixture_meV_per_atom": 69}, "structure": {"cell": {"a": 9.286, "b": 5.345, "c": 5.46, "beta": 125.33}, "sites": [["Ca", "4i", 0.2506, 0, 0.7642], ["Mn", "2a", 0, 0, 0], ["Pt", "2d", 0, 0.5, 0.5], ["O", "4i", 0.2419, 0, 0.3399], ["O", "8j", 0.0576, 0.2462, 0.8159]], "relaxed_in": "r²SCAN+U (U = 1.7 eV on Mn)", "before_relaxation": {"source": "a calculated one from the Alexandria database", "space_group": "C2/m", "cell": {"a": 9.456, "b": 5.452, "c": 5.542, "beta": 125.6}, "sites": [["Ca", "4i", 0.2499, 0, 0.7659], ["Mn", "2a", 0, 0, 0], ["Pt", "2d", 0, 0.5, 0.5], ["O", "4i", 0.2439, 0, 0.3466], ["O", "8j", 0.0605, 0.2472, 0.8163]]}}, "notes_on_the_results": {"notes": ["Through its 7 O, Ca shares edges with 4 Ca, 3 Mn and 3 Pt, and corners with 2 Ca, 1 Mn and 1 Pt. Through its 6 O, Mn shares edges with 6 Ca, and corners with 2 Ca and 6 Pt. Through its 6 O, Pt shares edges with 6 Ca, and corners with 2 Ca and 6 Mn.", "The magnetic order is undecided, since the lowest states are too close to rank with confidence.", "The gap depends on the order: in r²SCAN+U and on the same k-points, another state, with a net moment of 3.0 μB per formula unit, has a gap that is 0.17 eV narrower.", "Occupations of the d shells' natural orbitals, out of 1 for each spin, with U = 1.7 eV on Mn: Mn, majority 0.99 × 3, 0.52, 0.49 and minority 0.30, 0.29, 0.15 × 2, 0.13."]}, "run_times": {"relaxation_and_ground_state": ["The learned potential PET-OMat, first guess at the structure, which DFT may not use (10 atoms): 11 s on 4 vCPUs (AMD EPYC).", "Our DFT code, r²SCAN+U single point, 14 runs (10 atoms): from 12 s (72 k-points, spin-polarised) to 27 s (6×6×6 k-mesh, spin-polarised, light settings) on 4 vCPUs (AMD EPYC), summing to 4.2 min.", "Our DFT code, r²SCAN+U single point, 12 runs (spin-polarised): from 12 s (20 atoms, 90 k-points, light settings) to 45 s (40 atoms, 64 k-points, light settings) on 16 vCPUs, summing to 3.8 min.", "Our DFT code, r²SCAN+U search for the lowest filling of the orbitals (10 atoms, 3×3×3 k-mesh, spin-polarised, light settings): 11 s on 4 vCPUs (AMD EPYC).", "Our DFT code, r²SCAN+U relaxation (10 atoms, 162 k-points, spin-polarised, 6 steps): 23 s on 16 vCPUs (AMD EPYC).", "Our DFT code, r²SCAN+U single point with band energies, 4 runs (20 atoms, spin-polarised): from 17 s (60 k-points, bands at 12 k-points) to 52 s (192 k-points, bands at 294 k-points) on 16 vCPUs (AMD EPYC), summing to 2.2 min.", "Our DFT code, r²SCAN+U+SOC single point with band energies (20 atoms, 60 k-points, bands at 12 k-points): 2.3 min on 16 vCPUs (AMD EPYC).", "Together these used 2.6 vCPU-hours."]}}